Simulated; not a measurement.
{"formula": "Ba2Pd3AuIn4", "space_group": "P-4m2", "property": "Bader charges", "method": {"name": "r²SCAN, with Bader's analysis of the density", "program": "our DFT code", "known_error": "In our tests on over 100 crystals, our DFT code's and VASP's mean charges of an element differed by 0.01 e in the median, and by about 0.3 e at most, in perchlorates, where our DFT code's match a calculation with all the electrons."}, "notes": ["Sites are numbered by element in the order of the structure's list, and are given only where an element's atoms differ by 0.05 e or more.", "A Bader charge is not an oxidation state: in a salt it's usually smaller, and in an alloy it also counts how the atoms share the space.", "Our own script averages the atoms' charges, and gives any maximum of the density on a bond between two like atoms of a non-metal or metalloid to those atoms.", "Electrons between the atoms, as in an electride, count as an atom's unless the density has a maximum there.", "The values leave out spin–orbit coupling."], "values": {"mean_charges_e": {"Ba": 1.3, "Pd": -0.91, "Au": -0.94, "In": 0.27}, "charges_of_unlike_sites_e": {"Pd1": -0.76, "Pd2": -0.99, "In1": 0.22, "In2": 0.23, "In3": 0.32}, "mean_basin_volumes_Å3": {"Ba": 26.9, "Pd": 26.0, "Au": 27.1, "In": 23.1}}, "structure": {"cell": {"a": 4.898, "c": 10.495}, "sites": [["Ba", "2g", 0, 0.5, 0.2397], ["Pd", "1a", 0, 0, 0], ["Pd", "2g", 0, 0.5, 0.6201], ["Au", "1b", 0.5, 0.5, 0], ["In", "1c", 0.5, 0.5, 0.5], ["In", "1d", 0, 0, 0.5], ["In", "2g", 0, 0.5, 0.8777]], "relaxed_in": "r²SCAN", "starting_structure": "a calculated one from the Alexandria database"}, "ground_state": {"method": "r²SCAN", "program": "our DFT code", "energy_above_hull_meV_per_atom": 22, "magnetic_order": "none"}, "run_times": {"this_property": ["Our DFT code, r²SCAN single point with Bader charges (10 atoms, 384 k-points): 53 s on 4 vCPUs (AMD EPYC)."]}}